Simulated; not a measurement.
{"formula": "NaLi2RhF6", "space_group": "R3", "property": "spin–orbit splittings at the band edges", "method": {"name": "r²SCAN with spin–orbit coupling", "program": "dft", "known_error": "In our tests on 11 semiconductors with no atom heavier than tellurium, r²SCAN's split-off energies were typically 5% under the measured ones (in Carrier and Wei, arXiv:cond-mat/0403409), while its gaps are usually too narrow, and its spin splittings have had only one test against measurement (Sakano et al., arXiv:1205.3005)."}, "notes": ["The bands, and so the gap, were made self-consistent with spin–orbit coupling, with no atom moved.", "Coordinates of k are in the reciprocal axes of the conventional cell.", "The remaining notes are on the crystal's structure and ground state.", "In our tests on compounds of Rh, Ir, Pd, Pt or Au with oxygen or a halogen, the gap in r²SCAN was typically 30 to 50% narrower than HSE06's, which may itself be too wide."], "values": {"r²SCAN_gap_without_the_coupling_eV": 2.8, "r²SCAN_gap_with_the_coupling_eV": 2.7, "valence_top_at": "near k = (0.11, 0.08, 1.48)", "conduction_bottom_at": "near k = (0.13, 0.37, 0.94)", "valence_split_off_energy_eV": 0.24, "valence_spin_splitting_meV": 16, "conduction_spin_splitting_meV": 3}, "structure": {"cell": {"a": 5.182, "c": 14.384}, "sites": [["Na", "3a", 0, 0, 0], ["Li", "3a", 0, 0, 0.202], ["Li", "3a", 0, 0, 0.7199], ["Rh", "3a", 0, 0, 0.5118], ["F", "9b", 0.0058, 0.3364, 0.1049], ["F", "9b", 0.0476, 0.696, 0.2616]], "relaxed_in": "r²SCAN", "starting_structure": "a calculated one from the Alexandria database"}, "ground_state": {"method": "r²SCAN", "program": "dft", "energy_above_hull_meV_per_atom": 26, "magnetic_order": "none"}, "notes_on_the_results": {"notes": ["Without the coupling, the valence edge at the zone-boundary point k = (0.5, 0, 0.5) has three levels within 170 meV. With it, the second pair of levels there lies 221 meV lower than the first, and the third 317 meV lower. That fits one threefold level which the crystal field has split, with a split-off energy of 237 meV, though the levels' orbitals weren't examined. The coupling has the reverse of its sign in p orbitals, so papers often give this energy a minus sign.", "Without the coupling, the conduction edge isn't a threefold level that lies clear of the other bands, so it gets no split-off energy.", "Spins at the valence edge: the band's two branches lie 16 meV apart. The edge is a valley away from the k-points at which time reversal makes them meet, so it has no linear coefficient.", "Spins at the conduction edge: the band's two branches lie 3.0 meV apart. The edge lies 0.188 Å⁻¹ from the zone-boundary point k = (0, 0.5, 1), where time reversal makes them meet, and 3.6 meV lower than the band there. That is more than the splitting, so the edge has been moved by something else, and no linear coefficient describes it."]}, "run_times": {"this_property": ["r²SCAN+SOC single point with band energies (10 atoms, 98 k-points, with a search for the band edges over many further k-points): 15 s on 16 vCPUs (Intel Xeon)."]}}